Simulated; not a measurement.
{"formula": "MgSe2O5", "space_group": "Pbcn", "property": "point defect", "of": {"defect": "interstitial O"}, "method": {"name": "r²SCAN supercell at one k-point, searched from several starting structures in PBEsol, corrected for its size, and set against HSE06's band edges", "program": "VASP 6.6.1, with our DFT code for the band edges and the permittivity, and pydefect 0.10.1 for the correction", "known_error": "This sort of defect wasn't checked systematically, but donors' levels deeper than 0.1 eV were 0.4 eV from measured ones on average, and anion vacancies' 0.6 eV, and localised holes were up to 0.8 eV too deep; formation energies were 0.5 eV off for Schottky and Frenkel pairs, nearly all in halides, and a like calculation of neutral oxygen vacancies was 0.8 eV off."}, "notes": ["Charges from 0 to −2 were calculated, in a supercell of 128 atoms whose images lie 12.4 Å apart. There, at one mean-value k-point, away from Γ, VASP relaxed nine defect structures with PBEsol, and then, with r²SCAN, the best at each charge that the defect held. A relaxation stops, often at its first step in the second functional, once it is predicted to gain under 4 meV more in the first or 8 meV in the second, and that gain is counted. One that runs out of steps may have up to 50 meV left. The size correction (after Kumagai and Oba) uses a static permittivity of 6.8 to 11.4 by axis.", "The remaining notes are on the crystal's structure and ground state.", "The gap in r²SCAN is typically 20 to 30% too narrow, by our tests."], "caution": "Some of these results are doubtful; see the notes after them.", "structure": {"cell": {"a": 6.825, "b": 10.39, "c": 6.044}, "sites": [["Mg", "4c", 0, 0.0601, 0.25], ["Se", "8d", 0.1329, 0.3456, 0.0304], ["O", "4c", 0, 0.4315, 0.25], ["O", "8d", 0.1576, 0.0679, 0.5477], ["O", "8d", 0.1912, 0.2086, 0.1572]], "relaxed_in": "r²SCAN", "starting_structure": "a calculated one from the Materials Project"}, "values": {"host_band_gap_eV": 4.4, "stable_charges": [0, -1, -2], "further_charges_may_be_stable": true, "transition_levels": [{"charges": "0/-1", "above_valence_band_eV": null, "below_conduction_band_eV": null}, {"charges": "-1/-2", "above_valence_band_eV": 2.44, "below_conduction_band_eV": 1.96, "kind": "hole localised at the defect"}], "formation_energy_with_fermi_level_at_valence_band_top_eV": {"0": 2.73, "-1": 4.73, "-2": 7.16}, "formation_energy_with_fermi_level_in_mid_gap_eV": 2.53, "growth_for_these_energies": {"favours_the_defect": "most", "chemical_potentials_from_elements_at_0_K_eV": {"O": -1.1}, "in_equilibrium_with": ["O₂ gas at 1000 K and 1 bar"]}, "opposite_growth": {"chemical_potentials_from_elements_at_0_K_eV": {"O": -1.18}, "in_equilibrium_with": ["elemental Se", "solid MgSeO₃ (structure by analogy)"], "adds_to_formation_energy_eV": 0.08}, "unpaired_electrons": {"0": 0, "-1": 1, "-2": 0}}, "ground_state": {"method": "r²SCAN", "program": "our DFT code", "energy_above_hull_meV_per_atom": 0, "magnetic_order": "none"}, "notes_on_the_results": {"notes": ["Aligned by the mean electrostatic potential, HSE06's valence-band top lies 0.53 eV below r²SCAN's, and its conduction-band bottom 0.37 eV above r²SCAN's, whose gap is 3.50 eV with the supercell's settings. Unless it is said below, a deep level stays put while those edges move, so its depth changes by that edge's shift.", "The level (0/−1) isn't settled, since if the localised hole comes out too deep, it comes out too near the valence band. The crossing (0/−2) doesn't depend on that, and lies 2.21 eV above the valence-band top. At the level (−1/−2) the hole is localised on and around one O (one with 1 Se neighbour). Its energy is taken from the orbital that it empties, in the distorted cell with that orbital filled, since r²SCAN would spread it out, and moves with the valence-band top from r²SCAN to HSE06. In our tests holes that spread this far over their neighbours came out 0.2 to 0.3 eV too deep in a cell of the usual size.", "At a charge of −2, it has 1 Se at 1.62 Å, and 2 O atoms have moved 0.7 to 0.8 Å away from it. At a charge of 0, it has 1 O at 1.46 Å, and one O atom has moved 0.8 Å away from it. At a charge of −1 the defect has the localised hole. 27% of its orbital is on one O, with 25% on one Se and 35% in all on three more O nearby. The first O's bond to Se, of 1.62 Å, hardly changes. Another bond of 1.95 Å, between one O and one Se, lengthens by 0.34 Å.", "From its element at 0 K, whatever else that would form, it costs 1.10 eV less.", "The following capture's numbers are only for information, and aren't settled, since the carrier is loosely trapped, and in GaN such a one's emission came out 0.8 eV too low. At a charge of −1 the defect can capture an electron from the conduction-band bottom, which frees 1.96 eV. The atoms then move, by 3.8 amu^½ Å in mass-weighted distance, and give 1.36 eV to phonons, so the emission peaks at 0.60 eV. Of that relaxation, 0.37 eV is the correction for the cell's size, mostly for the ions' polarisation beyond it. The motion and its forces are only those within the cell. By the forces that set off that motion, the phonons' mean energy is 60 meV, and so the Huang–Rhys factor is 23. That makes the band 0.67 eV wide at half its height in the cold, and 0.74 eV at 300 K. The two states' parabolas cross 0.07 eV up, which is the classical barrier to capture without light. Any error in HSE06's gap passes into these energies.", "No run was made at a positive charge, since the search stops where PBEsol shows no level of the defect's own for more holes, so such a state isn't ruled out.", "Whether the perfect crystal traps a hole as deeply isn't known.", "These numbers aren't settled, and are only for information. Counted from the valence-band top, the runs put the level (0/−1) at 1.99 eV.", "O₂ is taken as no richer than at 1000 K and 1 bar, and all else is at 0 K. With the Fermi level less than 0.81 eV below the conduction-band bottom its energy is below zero, so it would form until it had pushed the Fermi level back.", "The charge −1 is stable by only 0.22 eV, which is within this method's error, so it may not be stable at all. Only its likeliest places were calculated, so a lower one may have been missed. Only the nearest neighbours are listed, so longer bonds may be left out. HSE06 often makes so wide a gap too narrow, by a few tenths of an eV or, in the widest, by over 2 eV, so levels may lie further from one edge or both than is given, and one just inside the true gap may be missed. The edges' error also passes into the formation energies of charged states, and of those with a shallow or localised carrier."]}, "run_times": {"this_property": ["Our DFT code, r²SCAN single point (32 atoms, 24 k-points): 16 s on 4 vCPUs (AMD EPYC).", "Our DFT code, HSE06 single point with band energies (32 atoms, 18 k-points, bands at 1 k-point): 92 s on 16 vCPUs (AMD EPYC).", "Our DFT code, r²SCAN single point with band energies (32 atoms, 75 k-points, bands at 4 k-points): 11 s on 16 vCPUs (AMD EPYC).", "Our DFT code, r²SCAN DFPT Γ-point phonons, permittivity and Born charges with their ground state (32 atoms, 24 k-points, further k-points of its own for the field's response): 2.1 min on 16 vCPUs (AMD EPYC).", "pydefect, finite-size charge corrections, 11 runs: 2 to 4 s each on 4 vCPUs (AMD EPYC), summing to 30 s.", "Its runs, timed or not, include those on the perfect crystal, and any on an element, but not those behind its hull of competing phases."]}}